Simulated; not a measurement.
{"formula": "SrAl4", "space_group": "I4/mmm", "property": "dilute substitutional solute", "of": {"solute": "Fe"}, "method": {"name": "r²SCAN supercell, relaxed in a fixed cell and corrected for its strain", "program": "dft", "known_error": "In pure non-magnetic metals, plain r²SCAN missed 22 measured heats of solution by 0.13 eV on average and up to 0.5, 32 changes of volume by 0.6 Å³ and up to 3.8, with transition metals' the worst, and 18 bindings with a vacancy by 0.07 eV and up to 0.2, and all three heats at saturation were 0.3 to 0.7 eV too high; no compound was checked."}, "notes": ["One atom of Fe took the place of one of Al or Sr in a supercell of 50 atoms that repeats every 10.0 Å, and the atoms were relaxed in the fixed cell. Each of three unlike sites was calculated.", "An element's sites are numbered in the order in which the structure lists them."], "caution": "Some of these results are doubtful; see the notes after them.", "structure": {"cell": {"a": 4.455, "c": 11.208}, "sites": [["Sr", "2a", 0, 0, 0], ["Al", "4d", 0, 0.5, 0.25], ["Al", "4e", 0, 0, 0.3833]], "relaxed_in": "r²SCAN", "starting_structure": "a calculated one from the Materials Project"}, "values": {"replaces": "Al", "site": ["Al", "4d", 0, 0.5, 0.25], "heat_of_solution_from_its_element_eV": 0.28, "chemical_potential_of_the_replaced_atom_for_that_heat_from_its_element_eV": -0.2, "heat_of_solution_at_saturation_eV": 0.63, "change_of_volume_Å3_per_solute_atom": -9.6, "solute_moment_μB": 2.6}, "ground_state": {"method": "r²SCAN", "program": "dft", "energy_above_hull_meV_per_atom": 0, "magnetic_order": "none"}, "notes_on_the_results": {"notes": ["Its heat of solution on Al1 is 0.28 eV, counted from ferromagnetic bcc Fe (space group Im-3m). That is for the growth of the host that favours the solute most, with a chemical potential, counted from the element at 0 K, of −0.20 eV for Al, in equilibrium with solid SrAl₂ from the Materials Project. The heat would be 0.59 eV on Al2 and 2.34 eV on Sr, in the growth that favours each. So those differences needn't be site preferences. The Fe prefers the site of Al1 to that of Sr by 2.87 eV where the host is grown poorest in Al, and the site of Al1 to that of Sr by 1.86 eV where it is poorest in Sr. At saturation the heat on Al1 is 0.63 eV, with chemical potentials, counted from the elements at 0 K, of −0.35 eV for Fe and −0.20 eV for Al, in equilibrium with solid FeAl₂ (structure by analogy) and solid SrAl₂ from the Materials Project. That heat depends on how stable solid FeAl₂ really is, for which only a predicted structure was used. The higher the heat at saturation, the less dissolves. r²SCAN puts the magnetic metal Fe too low in energy beside many of its compounds, so a heat that is counted from it may be some tenths of an eV too high, above all where the solute loses its moment.", "With the Fe on Al1, relaxing moves the nearest atoms: 8 Al by 0.11 Å inwards on average. The Fe stays on the site, and as nearest neighbours has 8 Al at 2.54 to 3.08 Å. By the cell's stress and the host's bulk modulus, each atom of Fe would shrink the crystal by 9.6 Å³, or 43% of a mean atom's volume. The Fe has a moment of 2.58 μB. A real solute's may fluctuate or be screened, which this calculation can't show, and its size and heat depend on it. The cell has a net moment of 2.31 μB, along the solute's.", "On Al2 the Fe would change the volume by −8.4 Å³, has a moment of 2.35 μB, and has 5 Al at 2.48 to 2.51 Å. On Sr it would change the volume by −6.1 Å³, ends 1.56 Å off the site, has a moment of 2.77 μB, and has 6 Al at 2.62 to 2.85 Å and 1 Sr at 3.06 Å.", "No site between the atoms was calculated. Each cell was relaxed again after the Fe had been pushed 0.3 Å off its place, so that no symmetry could hold it. That lowered the cell's energy by 1.09 eV for the lone Fe on Sr, and the results above are for that form. A lower form may still have been missed. Zero-point motion and the entropy of vibrations are left out."]}, "run_times": {"this_property": ["Choice of a supercell: 3 s on 16 vCPUs (AMD EPYC).", "r²SCAN single point (5 atoms, 1,440 k-points): 14 s on 16 vCPUs (AMD EPYC).", "r²SCAN single point, 11 runs: from 13 s (5 atoms, 1,440 k-points) to 7.0 min (50 atoms, 144 k-points, spin-polarised) on 16 vCPUs (AMD EPYC), summing to 29 min.", "r²SCAN relaxation in a fixed cell, 13 runs (50 atoms, 18 k-points): from 21 s (4 steps) to 3.4 min (spin-polarised, 13 steps) on 16 vCPUs (AMD EPYC), summing to 16 min.", "Together these used 12 vCPU-hours.", "Its runs, timed or not, include those on the perfect crystal, but not any shared ones behind its elements' energies and its competing phases."]}}